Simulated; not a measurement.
{"formula": "La2Cu2O2SeS", "space_group": "P4mm", "property": "large polarons", "method": {"name": "r²SCAN, by Fröhlich's model and Feynman's solution of it, from the band masses, the Born charges and the vibrations at Γ", "program": "dft", "known_error": "In our tests on six simple semiconductors and halides, the electrons' coupling lay within 20% of the value that follows from measurements in five (listed by Devreese, arXiv:cond-mat/0004497) and was half of it in CuCl (whose measured phonon we took from memory), and holes, edges of d or f bands and compounds of Pb, Bi or Po weren't tested."}, "notes": ["Spin–orbit coupling is left out. Where an edge is made of the levels of Se, other than s levels, it can change that carrier's mass severalfold, and the other values change with the mass.", "Masses are in electron masses, at the polar phonons' energy from each band edge, and α is the Fröhlich coupling. The model leaves out short-range forces, which can trap a carrier whatever its α.", "The remaining notes are on the crystal's structure and ground state.", "r²SCAN binds monovalent Cu in oxides too weakly against divalent Cu and the metal, by about 0.1 eV for each Cu atom in our test against measurement. So it makes Cu₂O unstable against CuO and Cu, though the real one is stable.", "r²SCAN puts Cu's and Ag's filled d levels too high, so such a compound's gap is typically 0.6 to 1.1 eV too narrow, and can close."], "values": {"electron_frohlich_coupling": 1.61, "electron_polaron_binding_meV": 63, "electron_polaron_mass_m_e": 0.88, "hole_frohlich_coupling": 1.97, "hole_polaron_binding_meV": 77, "hole_polaron_mass_m_e": 1.5, "mean_longitudinal_polar_phonon_meV": 38}, "structure": {"cell": {"a": 4.017, "c": 8.691}, "sites": [["La", "1a", 0, 0, 0], ["La", "1b", 0.5, 0.5, 0.2883], ["Cu", "2c", 0.5, 0, 0.6621], ["O", "2c", 0.5, 0, 0.1439], ["Se", "1a", 0, 0, 0.485], ["S", "1b", 0.5, 0.5, 0.8097]], "relaxed_in": "r²SCAN", "starting_structure": "a calculated one from the Materials Project"}, "ground_state": {"method": "r²SCAN", "program": "dft", "energy_above_hull_meV_per_atom": 1, "magnetic_order": "none"}, "notes_on_the_results": {"notes": ["ε∞ is 6.89 and ε₀ is 20.4, and 1/ε∞ − 1/ε₀, as a mean over directions, is 0.0961. The longitudinal polar modes that screen most lie between 18 and 65 meV. One mean stands for them only roughly.", "Electrons, at Γ: the conductivity mass is 0.61, and α uses ⟨√m⟩² = 0.72. Summed over the polar modes, α is 1.61, and with a mean phonon of 38 meV the length √(ħ/2mω) is 11.8 Å. The polaron is bound by 62.6 meV, and its mass is 0.88. With the band's anisotropy, the coupling is taken to add to the polaron's mass as α = 1.91 would in a round band. By direction and band, the masses run from about 0.43 to 3.0 or more, so one mass stands for them only roughly.", "Holes, at Γ: the conductivity mass is 0.93, and α uses ⟨√m⟩² = 1.1, over 2 bands. Summed over the polar modes, α is 1.97, and with a mean phonon of 38 meV the length √(ħ/2mω) is 9.7 Å. The polaron is bound by 76.8 meV, and its mass is 1.5. With the band's anisotropy, the coupling is taken to add to the polaron's mass as α = 2.32 would in a round band. The bands' mixing, which is left out, would make the polaron heavier. By direction and band, the masses run from about 0.34 to 3.2 or more, so one mass stands for them only roughly."]}, "run_times": {"this_property": ["r²SCAN DFPT Γ-point phonons, permittivity and Born charges with their ground state (8 atoms, 100 k-points, further k-points of its own for the field's response): 37 s on 16 vCPUs (AMD EPYC).", "r²SCAN single point with band energies (8 atoms, 64 k-points, bands at 49 k-points): 12 s on 4 vCPUs (Intel Xeon).", "Together these used 11 vCPU-minutes."]}}